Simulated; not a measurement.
{"formula": "Sr2MgTeO6", "space_group": "Fm-3m", "property": "orbital make-up of the electronic states", "method": {"name": "r²SCAN, with Löwdin's projections of the states", "program": "our DFT code", "known_error": "In our tests on 61 crystals, our DFT code and VASP agreed within 0.05 eV on a centre and 1 point on a share nine times in ten, but another choice of orbitals often changes a share by 10 to 60% of itself, and typically moves a centre by 0.1 eV, or by 0.3 for an early metal's d and 0.7 for a metal's p."}, "notes": ["Our DFT code projects the states on free atoms' orbitals, made orthogonal by Löwdin's method, and our own script averages over energy, so counts and shares are approximate.", "A shell's centre is the mean energy of the middle 80% of its filled states, over all its element's atoms, and its marks are the means around their 10% and 90% points. Its count includes its share of the bonds, so a formally empty shell has one too.", "What a shell has below the lowest energy that is counted, as in the 2s bands of N, O and F, is left out, so its count can be short.", "Energies are from the valence-band top, and states are counted down to −12 eV, or −17 for Te 5s. A shell may have gaps between its marks, so its centre is a mean and needn't be a level. Weight in a distant band can pull a mark far out, and the centre too.", "The shares of the highest filled and the lowest empty state are means over any states that are degenerate with them. Those within 0.3 eV can differ, since a flatter band nearby can outweigh that state.", "The rest of the states lies in shells that aren't named, such as most elements' outer s, or in no orbital, as between the atoms. At the lowest empty state it is so large that the named shells are a poor description. Most metals' empty p shells aren't projected on, so their neighbours' counts and shares take in part of that weight.", "The empty d shell of Sr is projected on for the shares, and not for the counts.", "The d shell of Sr is wide enough to take in part of the neighbours' states, so its weight in the filled states can be too high.", "These states are calculated without spin–orbit coupling, which would split Te 5p.", "The remaining notes are on the crystal's structure and ground state.", "The gap in r²SCAN is typically 20 to 30% too narrow, by our tests."], "structure": {"cell": {"a": 7.922}, "sites": [["Sr", "8c", 0.25, 0.25, 0.25], ["Mg", "4a", 0, 0, 0], ["Te", "4b", 0.5, 0.5, 0.5], ["O", "24e", 0.2585, 0, 0]], "relaxed_in": "r²SCAN", "starting_structure": "a calculated one from the Open Quantum Materials Database"}, "values": {"filled_shells": {"Te 5s": {"electrons_per_atom": 0.6, "centre_eV": -9.18, "lower_mark_eV": -9.8, "upper_mark_eV": -9.0}, "Te 5p": {"electrons_per_atom": 1.2, "centre_eV": -5.33, "lower_mark_eV": -6.0, "upper_mark_eV": -4.2}, "O 2p": {"electrons_per_atom": 5.2, "centre_eV": -2.2, "lower_mark_eV": -5.3, "upper_mark_eV": -0.6}}, "shares_within_0.3_eV_of_the_valence_band_top_percent": {"O 2p": 98, "Sr 4d": 1, "the rest": 1}, "shares_within_0.3_eV_of_the_conduction_band_bottom_percent": {"Te 5s": 31, "O 2p": 31, "the rest": 39}, "shares_of_the_highest_filled_state_percent": {"O 2p": 99, "the rest": 1}, "shares_of_the_lowest_empty_state_percent": {"Te 5s": 31, "O 2p": 27, "the rest": 42}}, "ground_state": {"method": "r²SCAN", "program": "our DFT code", "energy_above_hull_meV_per_atom": 0, "magnetic_order": "none"}, "run_times": {"this_property": ["Our DFT code, r²SCAN single point with density of states, 2 runs (10 atoms, 6×6×6 k-mesh, 12×12×12 k-mesh for the density of states): 13 to 16 s each on 4 vCPUs (AMD EPYC).", "Of these, the runs added for the analysis of the shells (methods run: r²SCAN) used 52 vCPU-seconds.", "Of these, the runs added for the analysis of the band edges (methods run: r²SCAN) used 64 vCPU-seconds.", "A calculation may also rest on runs that weren't added for it."]}}